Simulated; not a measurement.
{"formula": "BaLa2PtO5", "space_group": "P4/mbm", "property": "effective masses", "method": {"name": "r²SCAN without spin–orbit coupling or phonons, as the bare bands' conductivity masses, averaged over each edge's carriers at 300 K", "program": "The DFT code and BoltzTraP2 26.3.1", "known_error": "We have no test on the edges of a gap that may lie between d levels, whose masses depend strongly on the functional."}, "notes": ["A carrier's mass is the harmonic mean over directions.", "The distance to the next band is the least at one k-point, among the states within 0.1 eV of the edge.", "Spin–orbit coupling on its heavy atoms can change the masses markedly.", "The remaining notes are on the crystal's structure and ground state.", "In our tests on compounds of Rh, Ir, Pd, Pt or Au with oxygen or a halogen, the gap in r²SCAN was typically 30 to 50% narrower than HSE06's, which may itself be too wide.", "With spin–orbit coupling a gap in r²SCAN is usually too narrow, so it needn't be nearer the real one than the gap without."], "structure": {"cell": {"a": 6.908, "c": 5.945}, "sites": [["Ba", "2a", 0, 0, 0], ["La", "4h", 0.1753, 0.6753, 0.5], ["Pt", "2d", 0, 0.5, 0], ["O", "2b", 0, 0, 0.5], ["O", "8k", 0.3586, 0.8586, 0.2465]], "relaxed_in": "r²SCAN", "starting_structure": "a measured one from the Crystallography Open Database"}, "values": {"electron_mass_mₑ": 0.79, "electron_masses_by_direction_mₑ": {"in the ab plane": 0.66, "along c": 1.3}, "electron_density_of_states_mass_mₑ": 1.3, "effective_density_of_conduction_states_at_300_K_per_cm3": 3.5e+19, "conduction_bottom_at": "M", "distance_to_the_next_conduction_band_eV": 0.0, "hole_mass_mₑ": 2.5, "hole_masses_by_direction_mₑ": {"in the ab plane": 4.2, "along c": 1.4}, "hole_density_of_states_mass_mₑ": 2.9, "effective_density_of_valence_states_at_300_K_per_cm3": 1.2e+20, "valence_top_at": "Z", "distance_to_the_next_valence_band_eV": 0.03}, "ground_state": {"method": "r²SCAN", "program": "dft", "energy_above_hull_meV_per_atom": 0, "magnetic_order": "none"}, "notes_on_the_results": {"notes": ["Two bands meet at the conduction bottom."]}, "run_times": {"this_property": ["r²SCAN single point with band energies (18 atoms, 36 k-points, bands at 30 k-points): 13 s on 4 vCPUs (AMD EPYC).", "r²SCAN single point with band energies, 4 runs (18 atoms, 36 k-points): from 13 s (bands at 162 k-points) to 22 s (bands at 320 k-points) on 16 vCPUs (AMD EPYC), summing to 67 s.", "BoltzTraP2, band interpolation and Boltzmann transport (18 atoms, 8 bands, 371 irreducible k-points): 5 s on 4 vCPUs (AMD EPYC).", "Together these used 19 vCPU-minutes."]}}